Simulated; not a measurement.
{"series": "Crystals of M3(C5HF6N2)3 (C5HF6N2 is FC(F)(F)c1cc(C(F)(F)F)[n-]n1)", "what_changes": "the metal M, or the crystal's form", "about": "These values are gathered from the members' own records, and the series may have further members that aren't given here. A pair of members is compared in the methods that have both. The methods disagree on it if two put it in opposite orders, each by more than any stated margin, and it's otherwise too close to tell if one is within that margin. Signs are counted likewise. A percentage is null where the mean size is within the margin. Agreement between methods doesn't show that they're right.", "quantities": [{"quantity": "the static energy of sublimation, in kJ/mol", "methods_and_checks": ["Plane-wave PAW DFT in VASP 6.6.1, at 520 eV, without spin–orbit coupling. rev-vdW-DF2 relaxed the crystal, with its cell and in its starting symmetry unless a mode at Γ proved clearly unstable, and the free molecule. r²SCAN-D4, r²SCAN+rVV10 and, in all but the dearest crystals, PBE0-D4 are single points on those structures. The compound is taken to stay this crystal and to evaporate whole: melting, other crystal forms, the loss of a ligand and decomposition weren't calculated, so a value doesn't show that it can be sublimed. In a check against measurements, rev-vdW-DF2 met our marks for enthalpies and temperatures, but missed our mark for changes between like compounds. They're mostly halides, carbonyls, cyclopentadienyls and β-diketonates, with no amide or alkoxide. Some vibrations, single points and gases' shapes were redone after its first scores. On 69 measured crystals the enthalpy's mean error was 13% in rev-vdW-DF2, 13% in r²SCAN-D4, 19% in r²SCAN+rVV10 and 11% in PBE0-D4, with biases of +8%, +3%, +17% and +3%. Part of that is the measurements', as two of one compound differ by 13% on average, in the 39 that have several. In rev-vdW-DF2 the change between 92 like pairs was off by 14 kJ/mol (81% of its mean size), with the right sign in 40 of the 53 changes of 10 kJ/mol or more. On 29, the kelvins at which a measured pressure is reached were off by 8%, 12%, 8% and 12%, in that order of methods, and the pressures by a mean 1.0, 1.6, 1.0 and 1.7 powers of ten. For the 16 metal-organics, hypothetical packings included, log10 of the calculated pressure over the measured one averaged +1.2, +1.9, +0.1 and +2.4, and 9 M(acac)3's entropies of sublimation were 12 to 20% too high, which r²SCAN+rVV10's high enthalpies offset. Hypothetical packings were off by 24% in 25 enthalpies and 15% in 6 temperatures, in rev-vdW-DF2. The worst temperature, ZrBr4's, was off by -44%."], "members": [{"member": "Cu3(C5HF6N2)3 in P-1, COD 4111694", "note": "Free Cu3(C5HF6N2)3 has 2 modes under 15 cm⁻¹ in size. Unless it's only a group's turning, such a mode swings too far in the harmonic model, and each may overstate the pressure two to four times.", "rev-vdW-DF2": 153.6, "r²SCAN-D4": 166.7, "r²SCAN+rVV10": 195.8, "PBE0-D4": 147.6}, {"member": "Ag3(C5HF6N2)3 in P-1, COD 4309967", "note": "Free Ag3(C5HF6N2)3 has 5 modes under 15 cm⁻¹ in size. Unless it's only a group's turning, such a mode swings too far in the harmonic model, and each may overstate the pressure two to four times.", "rev-vdW-DF2": 163.6, "r²SCAN-D4": 184.4, "r²SCAN+rVV10": 220.0, "PBE0-D4": 157.4}, {"member": "Au3(C5HF6N2)3 in P-1, COD 4309968", "rev-vdW-DF2": 163.3, "r²SCAN-D4": 169.2, "r²SCAN+rVV10": 204.7, "PBE0-D4": 154.5}], "agreement": {"margin": 2.0, "all methods": {"on_each_member's_sign": {"agree": 3, "disagree": 0}, "on_each_pair's_order": {"agree": 2, "disagree": 0, "too_close_to_tell": 1}}, "r²SCAN-D4 against rev-vdW-DF2": {"on_each_member's_sign": {"agree": 3, "disagree": 0}, "on_each_pair's_order": {"agree": 2, "disagree": 0, "too_close_to_tell": 1}, "mean_difference": 13.3, "mean_absolute_difference_as_percent_of_the_mean_size": 8.3, "mean_absolute_difference_in_changes_between_members_as_percent_of_their_mean_size": 149.0}, "r²SCAN+rVV10 against rev-vdW-DF2": {"on_each_member's_sign": {"agree": 3, "disagree": 0}, "on_each_pair's_order": {"agree": 2, "disagree": 0, "too_close_to_tell": 1}, "mean_difference": 46.7, "mean_absolute_difference_as_percent_of_the_mean_size": 29.1, "mean_absolute_difference_in_changes_between_members_as_percent_of_their_mean_size": 150.0}, "PBE0-D4 against rev-vdW-DF2": {"on_each_member's_sign": {"agree": 3, "disagree": 0}, "on_each_pair's_order": {"agree": 2, "disagree": 0, "too_close_to_tell": 1}, "mean_difference": -7.0, "mean_absolute_difference_as_percent_of_the_mean_size": 4.4, "mean_absolute_difference_in_changes_between_members_as_percent_of_their_mean_size": 28.0}}}, {"quantity": "the temperature at which the crystal's vapour pressure is 133 Pa, in K", "methods_and_checks": ["Plane-wave PAW DFT in VASP 6.6.1, at 520 eV, without spin–orbit coupling. rev-vdW-DF2 relaxed the crystal, with its cell and in its starting symmetry unless a mode at Γ proved clearly unstable, and the free molecule. r²SCAN-D4, r²SCAN+rVV10 and, in all but the dearest crystals, PBE0-D4 are single points on those structures. The compound is taken to stay this crystal and to evaporate whole: melting, other crystal forms, the loss of a ligand and decomposition weren't calculated, so a value doesn't show that it can be sublimed. Every method shares rev-vdW-DF2's harmonic vibrations. The crystal has no thermal expansion or disorder, which overstates the entropy of sublimation and the pressure. The gas is ideal, with one conformer and any mirror image. Above its melting point the real pressure is the liquid's, which is lower. In a check against measurements, rev-vdW-DF2 met our marks for enthalpies and temperatures, but missed our mark for changes between like compounds. They're mostly halides, carbonyls, cyclopentadienyls and β-diketonates, with no amide or alkoxide. Some vibrations, single points and gases' shapes were redone after its first scores. On 69 measured crystals the enthalpy's mean error was 13% in rev-vdW-DF2, 13% in r²SCAN-D4, 19% in r²SCAN+rVV10 and 11% in PBE0-D4, with biases of +8%, +3%, +17% and +3%. Part of that is the measurements', as two of one compound differ by 13% on average, in the 39 that have several. In rev-vdW-DF2 the change between 92 like pairs was off by 14 kJ/mol (81% of its mean size), with the right sign in 40 of the 53 changes of 10 kJ/mol or more. On 29, the kelvins at which a measured pressure is reached were off by 8%, 12%, 8% and 12%, in that order of methods, and the pressures by a mean 1.0, 1.6, 1.0 and 1.7 powers of ten. For the 16 metal-organics, hypothetical packings included, log10 of the calculated pressure over the measured one averaged +1.2, +1.9, +0.1 and +2.4, and 9 M(acac)3's entropies of sublimation were 12 to 20% too high, which r²SCAN+rVV10's high enthalpies offset. Hypothetical packings were off by 24% in 25 enthalpies and 15% in 6 temperatures, in rev-vdW-DF2. The worst temperature, ZrBr4's, was off by -44%."], "members": [{"member": "Cu3(C5HF6N2)3 in P-1, COD 4111694", "note": "Free Cu3(C5HF6N2)3 has 2 modes under 15 cm⁻¹ in size. Unless it's only a group's turning, such a mode swings too far in the harmonic model, and each may overstate the pressure two to four times.", "rev-vdW-DF2": 439.0, "r²SCAN-D4": 478.0, "r²SCAN+rVV10": 567.0, "PBE0-D4": 420.0}, {"member": "Ag3(C5HF6N2)3 in P-1, COD 4309967", "note": "Free Ag3(C5HF6N2)3 has 5 modes under 15 cm⁻¹ in size. Unless it's only a group's turning, such a mode swings too far in the harmonic model, and each may overstate the pressure two to four times.", "rev-vdW-DF2": 417.0, "r²SCAN-D4": 473.0, "r²SCAN+rVV10": 571.0, "PBE0-D4": 401.0}], "agreement": {"margin": 5.0, "all methods": {"on_each_member's_sign": {"agree": 2, "disagree": 0}, "on_each_pair's_order": {"agree": 0, "disagree": 0, "too_close_to_tell": 1}}, "r²SCAN-D4 against rev-vdW-DF2": {"on_each_member's_sign": {"agree": 2, "disagree": 0}, "on_each_pair's_order": {"agree": 0, "disagree": 0, "too_close_to_tell": 1}, "mean_difference": 47.5, "mean_absolute_difference_as_percent_of_the_mean_size": 11.1, "mean_absolute_difference_in_changes_between_members_as_percent_of_their_mean_size": 77.3}, "r²SCAN+rVV10 against rev-vdW-DF2": {"on_each_member's_sign": {"agree": 2, "disagree": 0}, "on_each_pair's_order": {"agree": 0, "disagree": 0, "too_close_to_tell": 1}, "mean_difference": 141.0, "mean_absolute_difference_as_percent_of_the_mean_size": 32.9, "mean_absolute_difference_in_changes_between_members_as_percent_of_their_mean_size": 118.2}, "PBE0-D4 against rev-vdW-DF2": {"on_each_member's_sign": {"agree": 2, "disagree": 0}, "on_each_pair's_order": {"agree": 1, "disagree": 0}, "mean_difference": -17.5, "mean_absolute_difference_as_percent_of_the_mean_size": 4.1, "mean_absolute_difference_in_changes_between_members_as_percent_of_their_mean_size": 13.6}}}]}